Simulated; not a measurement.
{"formula": "Y2FeRu5B2", "space_group": "P4/mbm", "property": "orbital make-up of the electronic states", "method": {"name": "r²SCAN, with Löwdin's projections of the states", "program": "our DFT code", "known_error": "In our tests on 61 crystals, our DFT code and VASP agreed within 0.05 eV on a centre and 1 point on a share nine times in ten, but another choice of orbitals often changes a share by 10 to 60% of itself, and typically moves a centre by 0.1 eV, or by 0.3 for an early metal's d and 0.7 for a metal's p."}, "notes": ["Our DFT code projects the states on free atoms' orbitals, made orthogonal by Löwdin's method, and our own script averages over energy, so counts and shares are approximate.", "A shell's centre is the mean energy of the middle 80% of its filled states, over all its element's atoms, and its marks are the means around their 10% and 90% points. Its count includes its share of the bonds, so a formally empty shell has one too.", "Energies are from the Fermi level, and states are counted down to −12 eV, or −17 for Y 4d and B 2p. A shell may have gaps between its marks, so its centre is a mean and needn't be a level. Weight in a distant band can pull a mark far out, and the centre too.", "Densities of states are of both spins, and are converged to about 5%, except beside narrow peaks and in dips. Those at the Fermi level are averaged over about 0.1 eV, so beside a steep edge they take in its tail.", "The rest of the states lies in shells that aren't named, such as most elements' outer s, or in no orbital, as between the atoms. Most metals' empty p shells aren't projected on, so their neighbours' counts and shares take in part of that weight.", "The d shell of Y is wide enough to take in part of the neighbours' states, so its weight in the filled states and at the Fermi level can be too high.", "The remaining notes are on the crystal's structure and ground state.", "r²SCAN puts the magnetic metals Cr, Fe and Co too low in energy beside many of their compounds, so one that has been made can seem unstable, most of all where that element is among its competing phases.", "r²SCAN can give a metal moments that are too large, or that the real one lacks, and can choose the wrong order."], "caution": "The crystal's structure or ground state is in some doubt; see the notes after the results.", "values": {"filled_shells": {"Y 4d": {"electrons_per_atom": 2.1, "centre_eV": -2.56, "lower_mark_eV": -5.7, "upper_mark_eV": -0.6}, "Fe 3d": {"electrons_per_atom": 6.4, "centre_eV": -3.18, "lower_mark_eV": -4.6, "upper_mark_eV": -1.1}, "Ru 4d": {"electrons_per_atom": 7.3, "centre_eV": -2.25, "lower_mark_eV": -4.6, "upper_mark_eV": -0.5}, "B 2p": {"electrons_per_atom": 2.4, "centre_eV": -3.63, "lower_mark_eV": -5.4, "upper_mark_eV": -1.0}}, "states_at_the_fermi_level_per_eV_per_atom": 0.72, "mean_states_per_eV_per_atom_in_ranges_from_the_fermi_level": {"−1.5 to 0 eV": 1.19, "−0.3 to 0 eV": 0.82, "0 to 0.3 eV": 0.6, "0 to 1.5 eV": 0.48}, "shares_at_the_fermi_level_percent": {"Ru 4d": 71, "Y 4d": 8, "B 2p": 6, "Fe 3d": 6, "the rest": 9}, "states_at_the_fermi_level_per_eV_per_atom_of_its_element": {"Y 4d": 0.28, "Fe 3d": 0.42, "Ru 4d": 1.02, "B 2p": 0.23}}, "structure": {"cell": {"a": 9.476, "c": 3.087}, "sites": [["Y", "4g", 0.1756, 0.6756, 0], ["Fe", "2a", 0, 0, 0], ["Ru", "2c", 0, 0.5, 0.5], ["Ru", "8j", 0.0692, 0.2152, 0.5], ["B", "4g", 0.3768, 0.8768, 0]], "relaxed_in": "r²SCAN", "starting_structure": "a calculated one from the Alexandria database"}, "ground_state": {"method": "r²SCAN", "program": "our DFT code", "energy_above_hull_meV_per_atom": 33, "magnetic_order": "antiferromagnetic"}, "notes_on_the_results": {"notes": ["Within 1.5 eV of the Fermi level the density of states, per eV and atom and averaged over about 0.1 eV, is highest (1.58) at −1.40 eV. Within 1.5 eV of the Fermi level it is lowest (0.28) at +0.45 eV.", "The remaining notes are on the crystal's structure and ground state.", "A non-collinear magnetic order, of which none was calculated, is likely to be lower."]}, "run_times": {"this_property": ["Our DFT code, r²SCAN single point with density of states (20 atoms, 192 k-points, 1,029-point k-mesh for the density of states, spin-polarised): 2.7 min on 16 vCPUs (Intel Xeon)."]}}